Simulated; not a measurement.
{"formula": "La2CuRhO6", "space_group": "P2_1/c", "property": "band gap", "method": {"name": "HSE06, without phonons or spin–orbit coupling", "program": "dft", "known_error": "In our tests on 44 magnetic insulators of 3d metals, HSE06 missed the measured gap, mostly an edge of absorption, by 0.7 eV on average, and was usually too wide."}, "notes": ["The least direct gap is taken within one spin.", "An atomic sphere holds only a third to three quarters of a 4d or 5d ion's spin.", "Coordinates of k are in the reciprocal axes of the conventional cell.", "The remaining notes are on the crystal's structure and ground state.", "Without a U, r²SCAN can turn an insulating oxide or halide with moments into a metal.", "r²SCAN can give a metal moments that are too large, or that the real one lacks, and can choose the wrong order."], "caution": "Some of these results are doubtful; see the notes after them.", "structure": {"cell": {"a": 5.547, "b": 5.619, "c": 9.614, "beta": 125.3}, "sites": [["La", "4e", 0.2594, 0.0489, 0.7497], ["Cu", "2a", 0, 0, 0], ["Rh", "2d", 0.5, 0, 0.5], ["O", "4e", 0.1651, 0.0158, 0.2491], ["O", "4e", 0.2499, 0.7056, 0.0441], ["O", "4e", 0.3404, 0.2084, 0.0451]], "relaxed_in": "r²SCAN", "starting_structure": "a calculated one from the Materials Project"}, "values": {"band_gap_eV": 0.62, "gap_type": "indirect", "valence_top_at": "zone-boundary point k = (0.5, 0, −1)", "conduction_bottom_at": "Γ", "least_direct_gap_eV": 0.91, "least_direct_gap_at": "zone-boundary point k = (0.5, 0, −1)", "sizes_of_the_largest_moments_within_atomic_spheres_μB": {"Cu": 0.96, "Rh": 0.2, "O": 0.15}}, "ground_state": {"method": "r²SCAN", "program": "dft", "energy_above_hull_meV_per_atom": 0, "band_gap_eV": 0.0, "magnetic_order": "ferromagnetic"}, "notes_on_the_results": {"notes": ["Both edges belong to the minority spin.", "HSE06 can hold up moments and open a false gap in a compound of a 4d or 5d metal that is really a metal, as many ruthenates and molybdates are.", "The structure was relaxed as a metal's, since r²SCAN leaves it no gap.", "The remaining notes are on the crystal's structure and ground state.", "The ground state leaves out spin–orbit coupling, which is strong on Rh, and can change or remove the moments, and with them the order and any gap."]}, "run_times": {"this_property": ["HSE06 single point with band energies, 3 runs (20 atoms, 75 k-points, spin-polarised): from 1.9 min (bands at 7 k-points) to 2.0 min (bands at 11 k-points) on 16 vCPUs (AMD EPYC), summing to 5.8 min.", "PBEsol+U single point, 6 runs (20 atoms, 12 k-points, spin-polarised): 7 to 21 s each on 4 vCPUs, summing to 79 s.", "PBEsol+U search for the lowest filling of the orbitals (20 atoms, 12 k-points, spin-polarised, light settings): 34 s on 4 vCPUs (AMD EPYC 9R45).", "Together these used 1.7 vCPU-hours."]}}